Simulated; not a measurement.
{"title": "A matched pair for the selective deposition of Ru: Ru(EtCp)₂, with PhCOOH as the inhibitor, on Ru(0001) and on SiOCH", "precursor": "Ru(EtCp)₂ [bis(ethylcyclopentadienyl)ruthenium]", "inhibitor": "PhCOOH [benzoic acid]", "series": ["Selective deposition: Ru(EtCp)₂ [bis(ethylcyclopentadienyl)ruthenium], after each inhibitor, on two surfaces. The first is bare Ru(0001), and the second is methylated amorphous SiO₂ (a model of SiOCH), with 2.8 Si–CH₃ and 1.4 OH per nm²"], "method": "Plane-wave PAW DFT, on periodic slabs. Learned potentials quenched any glass and proposed the poses and paths, and r²SCAN+rVV10 refined the lowest, so it gives the structures, bond lengths and charges. The other functionals' energies are single points on those structures, with hybrids only where the slab has a gap. A lower pose or path may exist, and only a few sorts of first reaction were searched. On a layer those were up to three sorts at what is left of the surface, and one attack on the inhibitor.", "known_errors": "Such calculations failed our test of whether they predict a measured selectivity. A kinetic rule, which we fixed beforehand, turned their energies into a call of growth on one surface, on the other, or with no selectivity. It was right for 22 of 50 published cases (44%), where always saying “no selectivity” is right for 25. Of the 25 selective cases it got 6 and had 3 backwards, and it called 9 of the other 25 selective. Where all the functionals agreed it was right for 19 of 38. On 24 further cases it got 11, as does that same guess. This tests the slabs, the energies and that rule together, and says nothing of any one energy's accuracy. The simpler comparisons of rates that are given here weren't tested themselves, and neither they nor the methods' agreement should be read as a forecast of whether or where a film grows. Each surface is one small, ideal patch, which is taken to stay as it is. A rate is that of the most reactive site that was found, however scarce, so a face with few such sites can seem as reactive as one with many. Steps, grain boundaries, dirt, later reactions, the precursor's decomposition in the gas and the growth of nuclei are left out, so a ratio of first steps' rates isn't a film's selectivity. This method's transition states missed our check against measurements: r²SCAN+rVV10 put 18 of 19, mostly of small molecules on silicon and metals, lower against the gas than experiments do, and was off by 0.38 eV on average (76% of their mean size, or 3.7 decades in a rate at 250 °C), and rev-vdW-DF2 by 0.30 eV (59%). A second check judged r²SCAN+rVV10's mean errors by pass marks that we fixed beforehand. Its measurements are mostly of small molecules, and its desorptions mostly of weakly bound ones, near 200 K. The 55 free-energy barriers to desorption from metals were 22% off, mostly too high, which passes, but is no better than guessing one value for all (rev-vdW-DF2 was 30% off, mostly too low, and misses). Without Au and Ag r²SCAN+rVV10's error is 32%, which would miss. The 31 on bare oxides and graphite were 18% off, which passes (rev-vdW-DF2 was 29% off, and misses). The 20 prefactors of desorption were 1.5 decades off, mostly too high, which only just passes, but is no better than guessing one value for all. The 16 free-energy barriers to a first reaction on metals were 26% off, mostly too low, which misses (rev-vdW-DF2 was 26% off, mostly too low, and misses). The 14 free-energy barriers to a layer's decomposition on metals were 51% off, mostly too high, which misses, and is no better than guessing one value for all (rev-vdW-DF2 was 50% off, and misses). The worst was four times too high, in a perfect layer that left its fragments no free site, and 3 more layers gave no value. The 10 chances that a precursor reacts at a collision were 4.2 decades off, too high in 8, which misses, and is no better than guessing one value for all (rev-vdW-DF2 was 4.0 decades off, too high in 8, and misses). About half of those references are our estimates from the dose that saturates a face, whereas the calculation is for its best site. The 12 chances that H₂ or CH₄ reacts at a collision with a metal were 1.6 decades off, too high in 12, which passes (rev-vdW-DF2 was 1.0 decades off, too high in 10, and passes). The 43 full layers' densities were 27% off, which misses. On metals the outcome was right for 42 of 43 molecules that react on heating, and 18 of 27 that leave whole, which misses. Another 5 of its slowest cases hadn't ended. No rate was checked for a precursor of Mo, Ru or Hf, on a native oxide, or for any precursor on a layer. The SiOCH slab may not be in its lowest form. ", "definitions": "Energies are electronic ones, in eV, with no zero-point term. A binding energy, a top and a reaction energy count from the surface and the molecule apart, and are negative where they lie lower. A reaction's top is its highest saddle, or what stands in for one, and its products may lie higher still. Its barrier is that top above the whole molecule's bound state, as it's given. No barrier was searched between that state and the gas or a path's start, so the desorption barrier is taken as the binding's size. A reaction's values are those of the site where its path was followed, and its product may lie lower at another. A table of the fastest reaction's rates takes each method's own fastest at each temperature. But on a layer each reaction's way in from the gas was followed too, and gives the top where it's the harder step. A layer's loss counts from the intact layer, with any co-reactant apart. It's that of one of the better-held molecules, so a weaker one may go sooner, and the last ones later. A method that has no value for it is given r²SCAN+rVV10's in the fates. Those and the uptakes are a freshly dosed layer's, before any co-reactant. A star marks what is bound to the surface, and ·H a molecule or ligand that has taken up a hydrogen.", "rates": {"about": "Rates are by transition-state theory, from each named method's energies on r²SCAN+rVV10's structures, with a value for each temperature. The spread is the range of the methods' logarithms. rev-vdW-DF2 and optB88-vdW are close kin, so their agreement shows little. Gases are ideal, with their translation, rigid rotation, symmetry number and spin. Calculated vibrations are r²SCAN+rVV10's harmonic ones, of the whole molecule and of the surface's light atoms that it engages. A small imaginary one counts as real, and any under 50 cm⁻¹ is raised to that. Estimated vibrations come from a rule of ours, which turns a gas's rigid motions into soft vibrations and is fitted to calculated ones, so their prefactors are only typical ones. On 919 calculated states, most of them outside that fit, it misses the free energy's thermal part by 12% on average (about 13-fold in a rate at 280 °C), and by far more with bulky ligands, so it's shifted to match a like calculated state where there is one. For a bulky precursor that is bonded or reacting on an insulator's layer, that shift instead comes from fits of ours to how tightly its structure is held, made on about 4,000 calculated states. With each face left out in turn, they miss those states' thermal part by 5% on average (about threefold in a rate at 250 °C). They're less sure in the most crowded states, and at a top that is no saddle. On a conductor's layer the same fits are used, and are less sure, since they were made on insulators. They're corrected there by half of their mean miss on the clean face, for that precursor or else for others. Every site is taken to cover 0.2 nm², to match the calculated one, to ignore its neighbours and to trap each molecule that strikes it while it's empty. Desorption follows from that by detailed balance. “At once” marks a constant over kT/h, about 10¹³ s⁻¹, where this theory fails and no spread is given. A reaction's rate is how fast an unreacted site is converted for good, if that were its only reaction. A product can fall back until its by-product leaves, or until a further step uses it up, which is assumed to take a second. Only the time that a site spends unreacted is counted, so a rate can exceed that step's. A layer's group that leaves as a molecule counts as lost only once it's in the gas. An H atom that splits off an arriving molecule on a metal is assumed not to return. The rate includes the wait for a molecule, so it can't exceed the collisions, and methods that all reach that limit may still differ on the barrier. Tunnelling, other conformers and a weakly bound molecule's free gliding are left out, so the spread isn't the whole error. These are single steps on an ideal face, and not rates of growth.", "celsius": [150, 250, 350], "pressures_Pa": {"precursor": 10, "inhibitor": 100}}, "surfaces": {"Ru(0001)": {"is": "bare Ru(0001)", "work_function_eV": {"r²SCAN+rVV10": 5.15}}, "SiOCH": {"is": "methylated amorphous SiO₂ (a model of SiOCH), with 2.8 Si–CH₃ and 1.4 OH per nm²", "note": "This is one patch of 1.5 nm² of one glass, whose sites differ from each other and from other patches'. It has strained small rings, and hollows about 5 Å deep. Its methyls are all on top, where a real low-k film also has them inside, and often pores.", "slab's_band_edges_from_the_vacuum_eV": {"r²SCAN+rVV10": {"highest_filled": -7.73, "lowest_empty": -1.43}, "HSE06-D3(BJ)": {"highest_filled": -8.57, "lowest_empty": -1.24}}}}, "precursor_on_the_clean_surfaces": {"Ru(0001)": {"cell": "1.01 nm², 64 atoms before the gas, 3×3 k-points and 510 eV", "doubts": ["Some of these results are doubtful; see the notes after them."], "whole_molecule": {"held_by": "3 bonds between its Ru and the face's Ru and 5 bonds between its C and the face's Ru", "shortest_distances_Å": {"its Ru to the face's Ru": 2.56, "its C to the face's Ru": 2.14}, "its_most_stretched_bond": "Ru–C, by 114%", "bader_charge_of_the_bound_molecule_e": -0.38, "binding_energy_eV": {"r²SCAN+rVV10": -3.15, "rev-vdW-DF2": -2.7, "optB88-vdW": -2.62, "spread": "0.53 eV (17%)"}, "vibrations": "calculated", "desorption": {"log10_prefactor_per_second_at_250_C": 18.1, "log10_rate_constant_per_second": {"r²SCAN+rVV10": [-20.3, -13.0, -8.0], "rev-vdW-DF2": [-15.0, -8.6, -4.3], "optB88-vdW": [-14.0, -7.9, -3.7], "spread": [6.3, 5.1, 4.3]}}}, "fastest_reaction_by_r²SCAN+rVV10_at_250_C": {"equation": "Ru(EtCp)₂ → C₁₄H₁₇Ru* + H*, by C–H scission", "doubts": ["Its top is the highest structure on the lowest way through all that DFT's search calculated, and may be no true saddle.", "Some of these results are doubtful; see the notes after them."], "sort": "scission of one of its C–H bonds", "lengths_at_its_top_Å": {"C–H, parting": 1.44}, "bader_charge_of_the_gas's_atoms_at_its_end_e": -0.59, "barrier_eV": {"r²SCAN+rVV10": 0.21, "rev-vdW-DF2": 0.18, "optB88-vdW": 0.22, "spread": "0.04 eV (19%)"}, "reaction_energy_eV": {"r²SCAN+rVV10": -3.94, "rev-vdW-DF2": -3.44, "optB88-vdW": -3.31, "spread": "0.63 eV (16%)"}, "vibrations": "calculated", "log10_prefactor_per_second_at_250_C": 13.0, "notes_on_the_results": {"doubts": ["An approximate top stands in for its transition state, so its rate is rough.", "On its path the molecule comes near its periodic image, so the values include that contact."]}}, "log10_rate_of_the_fastest_reaction_per_site_per_second": {"r²SCAN+rVV10": [4.2, 4.1, 4.1], "rev-vdW-DF2": [4.2, 4.1, 4.1], "optB88-vdW": [4.2, 4.1, 4.1], "spread": [0.0, 0.0, 0.0]}, "other_reactions": [{"equation": "Ru(EtCp)₂ → Ru(EtCp)* + EtCp*", "no_result": "DFT followed it, but its top, its product or its rate was unsound, so its values are left out. As calculated it wasn't clearly faster than those that are given, though it might be."}], "notes_on_the_results": {"doubts": ["The bound molecule comes within 2.3 Å of its periodic image, so its energy includes that contact.", "The bound molecule has a bond far longer than in the gas (Ru–C, by 114%), so it's only loosely called whole. Its binding, and the barriers that count from it, are those of a molecule that has already opened or partly come apart."]}}, "SiOCH": {"cell": "1.45 nm², 109 atoms before the gas, 1×1 k-points and 540 eV", "whole_molecule": {"held_by": "no bond or hydrogen bond, going by distances", "shortest_distances_Å": {"its C to the face's H": 2.1}, "bader_charge_of_the_bound_molecule_e": 0.03, "binding_energy_eV": {"r²SCAN+rVV10": -0.84, "rev-vdW-DF2": -0.77, "optB88-vdW": -1.1, "HSE06-D3(BJ)": -0.97, "ωB97M-V": -0.9, "spread": "0.33 eV (39%)"}, "vibrations": "calculated", "desorption": {"log10_prefactor_per_second_at_250_C": 17.3, "log10_rate_constant_per_second": {"r²SCAN+rVV10": [8.6, 10.3, 11.4], "rev-vdW-DF2": [9.3, 10.9, 11.9], "optB88-vdW": [5.5, 7.8, 9.3], "HSE06-D3(BJ)": [7.0, 9.0, 10.3], "ωB97M-V": [7.8, 9.6, 10.8], "spread": [3.8, 3.1, 2.6]}}}, "fastest_reaction_by_r²SCAN+rVV10_at_250_C": {"equation": "O–H* + Ru(EtCp)₂ → O–Ru(EtCp)* + EtCpH", "doubts": ["Some of these results are doubtful; see the notes after them."], "sort": "exchange of its EtCp with the face's O–H", "lengths_at_its_top_Å": {"O–H, parting": 1.24, "H–C, forming": 1.35, "Ru–O, forming": 2.17}, "barrier_eV": {"r²SCAN+rVV10": 2.02, "rev-vdW-DF2": 1.98, "optB88-vdW": 1.91, "HSE06-D3(BJ)": 2.21, "ωB97M-V": 2.35, "spread": "0.44 eV (22%)"}, "reaction_energy_with_the_by_product_in_the_gas_eV": {"r²SCAN+rVV10": 1.98, "rev-vdW-DF2": 1.89, "optB88-vdW": 1.57, "HSE06-D3(BJ)": 1.96, "ωB97M-V": 2.02, "spread": "0.45 eV (23%)"}, "desorption_barrier_of_the_by_product_eV": {"r²SCAN+rVV10": 1.73, "rev-vdW-DF2": 1.62, "optB88-vdW": 1.71, "HSE06-D3(BJ)": 1.57, "ωB97M-V": 1.57, "spread": "0.16 eV (9%)"}, "vibrations": "calculated", "log10_prefactor_per_second_at_250_C": 12.2, "notes_on_the_results": {"doubts": ["A stretch of its way has no located saddle, and a higher one may lie there."]}}, "log10_rate_of_the_fastest_reaction_per_site_per_second": {"r²SCAN+rVV10": [-18.6, -14.5, -11.5], "rev-vdW-DF2": [-17.8, -13.6, -10.9], "optB88-vdW": [-13.9, -10.6, -8.3], "HSE06-D3(BJ)": [-18.7, -14.3, -11.4], "ωB97M-V": [-19.5, -15.1, -12.5], "spread": [5.6, 4.5, 4.2]}}}, "inhibitor_on_the_clean_surfaces": {"Ru(0001)": {"cell": "1.01 nm², 64 atoms before the gas, 3×3 k-points and 540 eV", "whole_molecule": {"held_by": "4 bonds between its C and the face's Ru and 2 bonds between its O and the face's Ru", "shortest_distances_Å": {"its C to the face's Ru": 2.13, "its O to the face's Ru": 2.21}, "its_most_stretched_bond": "C–C, by 4%", "bader_charge_of_the_bound_molecule_e": -0.77, "binding_energy_eV": {"r²SCAN+rVV10": -3.45, "rev-vdW-DF2": -2.87, "optB88-vdW": -2.57, "spread": "0.88 eV (26%)"}, "vibrations": "calculated", "desorption": {"log10_prefactor_per_second_at_250_C": 19.4, "log10_rate_constant_per_second": {"r²SCAN+rVV10": [-22.2, -14.2, -8.8], "rev-vdW-DF2": [-15.2, -8.6, -4.1], "optB88-vdW": [-11.7, -5.7, -1.7], "spread": [10.5, 8.5, 7.1]}}}, "fastest_reaction_by_r²SCAN+rVV10_at_250_C": {"equation": "PhCOOH → C₇H₅O₂* + H*, by O–H scission", "sort": "scission of its O–H bond", "lengths_at_its_top_Å": {"O–H, parting": 1.31}, "bader_charge_of_the_gas's_atoms_at_its_end_e": -1.43, "barrier_eV": {"r²SCAN+rVV10": 0.51, "rev-vdW-DF2": 0.46, "optB88-vdW": 0.51, "spread": "0.05 eV (10%)"}, "vibrations": "calculated", "log10_prefactor_per_second_at_250_C": 12.9}, "log10_rate_of_the_fastest_reaction_per_site_per_second": {"r²SCAN+rVV10": [5.4, 5.3, 5.3], "rev-vdW-DF2": [5.4, 5.3, 5.3], "optB88-vdW": [5.4, 5.3, 5.3], "spread": [0.0, 0.0, 0.0]}, "other_reactions": [{"equation": "PhCOOH → C₇H₅O₂* + H*, by C–H scission"}]}, "SiOCH": {"cell": "1.45 nm², 109 atoms before the gas, 1×1 k-points and 540 eV", "whole_molecule": {"held_by": "1 hydrogen bond between its O and the face's H and 1 hydrogen bond between its H and the face's O", "shortest_distances_Å": {"its O to the face's H": 1.73, "its H to the face's O": 1.95}, "bader_charge_of_the_bound_molecule_e": 0.02, "binding_energy_eV": {"r²SCAN+rVV10": -0.9, "rev-vdW-DF2": -0.81, "optB88-vdW": -1.05, "HSE06-D3(BJ)": -0.93, "ωB97M-V": -0.91, "spread": "0.24 eV (27%)"}, "vibrations": "calculated", "desorption": {"log10_prefactor_per_second_at_250_C": 18.0, "log10_rate_constant_per_second": {"r²SCAN+rVV10": [8.6, 10.4, 11.6], "rev-vdW-DF2": [9.6, 11.2, 12.3], "optB88-vdW": [6.7, 8.9, 10.3], "HSE06-D3(BJ)": [8.1, 10.0, 11.3], "ωB97M-V": [8.4, 10.2, 11.5], "spread": [2.9, 2.3, 2.0]}}}, "fastest_reaction_by_r²SCAN+rVV10_at_250_C": {"equation": "OH* + PhCOOH → C₇H₅O₂* + H₂O", "sort": "condensation of its O–H with the face's O–H group", "lengths_at_its_top_Å": {"O–H, parting": 1.79, "Si–O, parting": 2.38, "H–O, forming": 0.98, "Si–O, forming": 1.68}, "barrier_eV": {"r²SCAN+rVV10": 1.03, "rev-vdW-DF2": 1.03, "optB88-vdW": 1.08, "HSE06-D3(BJ)": 1.11, "ωB97M-V": 1.02, "spread": "0.09 eV (9%)"}, "reaction_energy_with_the_by_product_in_the_gas_eV": {"r²SCAN+rVV10": -0.04, "rev-vdW-DF2": 0.0, "optB88-vdW": -0.19, "HSE06-D3(BJ)": -0.12, "ωB97M-V": -0.11, "spread": "0.19 eV"}, "desorption_barrier_of_the_by_product_eV": {"r²SCAN+rVV10": 0.48, "rev-vdW-DF2": 0.47, "optB88-vdW": 0.54, "HSE06-D3(BJ)": 0.47, "ωB97M-V": 0.46, "spread": "0.08 eV (17%)"}, "vibrations": "calculated", "log10_prefactor_per_second_at_250_C": 12.4}, "log10_rate_of_the_fastest_reaction_per_site_per_second": {"r²SCAN+rVV10": [-3.0, -2.5, -2.2], "rev-vdW-DF2": [-4.0, -3.4, -2.9], "optB88-vdW": [-1.8, -1.5, -1.4], "HSE06-D3(BJ)": [-3.5, -2.9, -2.5], "ωB97M-V": [-2.7, -2.3, -2.0], "spread": [2.2, 1.9, 1.5]}, "other_reactions": [{"equation": "PhCOOH → C₇H₅O₂* + H*, by O–H scission, opening one of the face's Si–O bonds", "notes_on_the_results": {"doubts": ["At 250 °C its product mostly falls back."]}}]}}, "inhibitor_layers": {"Ru(0001)": {"form": "a layer of C₇H₅O₂ from PhCOOH, held by C–Ru and O–Ru bonds (PhCOOH → C₇H₅O₂* + ½ H₂)", "molecules_in_the_cell": 3, "molecules_per_nm2": 1.9, "height_Å": 2.7, "bonds_to_the_face": {"O–Ru": {"for_each_molecule": 2.0, "mean_Å": 2.11}, "C–Ru": {"for_each_molecule": 6.0, "mean_Å": 2.33}}, "share_of_the_face_hidden_from_above": 0.85, "widest_opening_from_above_Å": 2.0, "widest_opening_with_one_missing_Å": 7.0, "energy_of_adding_the_first_eV": {"r²SCAN+rVV10": -3.62, "rev-vdW-DF2": -3.08, "optB88-vdW": -2.83, "spread": "0.79 eV (22%)"}}, "SiOCH": {"form": "a layer of C₇H₅O₂ from PhCOOH, held by O–Si bonds, in place of some of the face's OH (PhCOOH + OH* → C₇H₅O₂* + H₂O)", "doubts": ["Some of these results are doubtful; see the notes after them."], "molecules_in_the_cell": 1, "molecules_per_nm2": 0.7, "height_Å": 4.0, "bonds_to_the_face": {"O–Si": {"for_each_molecule": 1.0, "mean_Å": 1.66}}, "share_of_the_face_hidden_from_above": 0.22, "widest_opening_from_above_Å": 10.1, "face's_protons_left_in_the_cell": {"O–H": 1}, "energy_of_adding_the_first_eV": {"r²SCAN+rVV10": -0.11, "rev-vdW-DF2": -0.04, "optB88-vdW": -0.2, "HSE06-D3(BJ)": -0.14, "ωB97M-V": -0.17, "spread": "0.16 eV (145%)"}, "loss_by_heat": {"equation": "C₇H₅O₂* + H* → C₆H₆ + CO₂*", "doubts": ["Some of these results are doubtful; see the notes after them."], "top_eV": {"r²SCAN+rVV10": 3.3, "rev-vdW-DF2": 3.0, "optB88-vdW": 3.0, "HSE06-D3(BJ)": 3.46, "ωB97M-V": 3.33, "spread": "0.46 eV (14%)"}, "reaction_energy_with_the_by_product_in_the_gas_eV": {"r²SCAN+rVV10": 2.47, "rev-vdW-DF2": 2.33, "optB88-vdW": 2.47, "HSE06-D3(BJ)": 2.57, "ωB97M-V": 2.46, "spread": "0.24 eV (10%)"}, "vibrations": "estimated", "log10_rate_per_molecule_per_second": {"r²SCAN+rVV10": [-26.4, -18.8, -13.6], "rev-vdW-DF2": [-22.8, -15.9, -11.2], "optB88-vdW": [-22.8, -15.9, -11.2], "HSE06-D3(BJ)": [-28.2, -20.3, -14.8], "ωB97M-V": [-26.8, -19.1, -13.9], "spread": [5.4, 4.4, 3.6]}, "notes_on_the_results": {"doubts": ["A constrained structure stands in for its transition state, so its rate is rough."]}}, "notes_on_the_results": {"doubts": ["By r²SCAN+rVV10 this form wouldn't be taken up in 100 s at 100 Pa and then stay for a second, between 100 and 300 °C, so the layer may not form.", "The layer that we call full hides 22% of the face, not counting the face's own groups, and has an opening 10.1 Å wide. Molecules in another form might fill that."]}}}, "precursor_on_a_full_layer": {"Ru(0001)": {"cell": "1.57 nm², with 142 atoms in the slab and its layer, 2×2 k-points and a cutoff of 540 eV", "not_searched": ["The clean face's reaction Ru(EtCp)₂ → Ru(EtCp)* + EtCp* wasn't searched here."], "whole_molecule": {"held_by": "no bond or hydrogen bond, going by distances", "shortest_distances_Å": {"its H to an inhibitor's O": 2.28}, "height_of_its_Ru_above_the_undisturbed_layer's_highest_heavy_atom_Å": 4.1, "bader_charge_of_the_bound_molecule_e": 0.02, "binding_energy_eV": {"r²SCAN+rVV10": -0.96, "rev-vdW-DF2": -0.84, "optB88-vdW": -1.12, "spread": "0.28 eV (29%)"}, "vibrations": "estimated", "desorption": {"log10_prefactor_per_second_at_250_C": 18.2, "log10_rate_constant_per_second": {"r²SCAN+rVV10": [8.1, 10.1, 11.4], "rev-vdW-DF2": [9.6, 11.3, 12.4], "optB88-vdW": [6.2, 8.5, 10.1], "spread": [3.4, 2.8, 2.3]}}}, "fastest_reaction_by_r²SCAN+rVV10_at_250_C": {"equation": "Ru(EtCp)₂ → C₁₄H₁₇Ru* + H*, by C–H scission", "doubts": ["Some of these results are doubtful; see the notes after them."], "sort": "scission of one of its C–H bonds", "lengths_at_its_top_Å": {"C–H, parting": 1.61}, "barrier_eV": {"r²SCAN+rVV10": 1.69, "rev-vdW-DF2": 1.78, "optB88-vdW": 1.87, "spread": "0.18 eV (11%)"}, "reaction_energy_eV": {"r²SCAN+rVV10": 0.55, "rev-vdW-DF2": 0.74, "optB88-vdW": 0.51, "spread": "0.23 eV (42%)"}, "vibrations": "estimated", "log10_prefactor_per_second_at_250_C": 12.5, "notes_on_the_results": {"doubts": ["By r²SCAN+rVV10 at 250 °C its H could return within a second, so its rate holds only if that H is carried off.", "The search moved inhibitors by up to 2.0 Å across the face, and the energies include that. No barrier to those moves was calculated, so the layer may block more than this shows."]}}, "log10_rate_of_the_fastest_reaction_per_site_per_second": {"r²SCAN+rVV10": [-9.2, -7.8, -6.8], "rev-vdW-DF2": [-11.6, -9.8, -8.5], "optB88-vdW": [-9.4, -7.9, -6.9], "spread": [2.4, 2.0, 1.7]}}, "SiOCH": {"note": "These take the layer as given, though r²SCAN+rVV10 doesn't show it to stay at 150 or 250 or 350 °C.", "cell": "1.45 nm², with 121 atoms in the slab and its layer, 1×1 k-points and a cutoff of 540 eV", "whole_molecule": {"held_by": "no bond or hydrogen bond, going by distances", "shortest_distances_Å": {"its H to the face's O": 2.45}, "height_of_its_Ru_above_the_undisturbed_layer's_highest_heavy_atom_Å": 0.1, "bader_charge_of_the_bound_molecule_e": 0.0, "binding_energy_eV": {"r²SCAN+rVV10": -0.8, "rev-vdW-DF2": -0.75, "optB88-vdW": -1.11, "HSE06-D3(BJ)": -0.92, "ωB97M-V": -0.91, "spread": "0.36 eV (45%)"}, "vibrations": "estimated", "desorption": {"log10_prefactor_per_second_at_250_C": 18.2, "log10_rate_constant_per_second": {"r²SCAN+rVV10": [10.1, 11.7, 12.7], "rev-vdW-DF2": [10.6, 12.1, 13.1], "optB88-vdW": [6.4, 8.6, 10.2], "HSE06-D3(BJ)": [8.6, 10.5, 11.7], "ωB97M-V": [8.7, 10.5, 11.8], "spread": [4.2, 3.5, 2.9]}}}, "log10_rate_of_the_fastest_reaction_per_site_per_second": {"r²SCAN+rVV10": [-24.1, -18.8, -15.5], "rev-vdW-DF2": [-23.8, -18.5, -15.3], "optB88-vdW": [-19.3, -14.8, -11.9], "HSE06-D3(BJ)": [-23.8, -18.7, -15.8], "ωB97M-V": [-24.5, -20.1, -17.2], "spread": [5.2, 5.3, 5.3]}}}, "precursor_on_a_layer_with_one_molecule_missing": {"Ru(0001)": {"cell": "1.57 nm², with 128 atoms in the slab and its layer, 2×2 k-points and a cutoff of 540 eV", "doubts": ["Some of these results are doubtful; see the notes after them."], "not_searched": ["No further reaction was searched, since in the learned potential the precursor reacts freely with the face itself."], "whole_molecule": {"held_by": "bonding of its Ru to the face's Ru and bonding of its C to the face's Ru", "shortest_distances_Å": {"its C to the face's Ru": 2.12, "its Ru to the face's Ru": 2.56}, "height_of_its_Ru_above_the_undisturbed_layer's_highest_heavy_atom_Å": 0.0, "bader_charge_of_the_bound_molecule_e": -0.25, "binding_energy_eV": {"r²SCAN+rVV10": -2.53, "rev-vdW-DF2": -2.13, "optB88-vdW": -2.17, "spread": "0.40 eV (16%)"}, "vibrations": "estimated", "desorption": {"log10_prefactor_per_second_at_250_C": 18.4, "log10_rate_constant_per_second": {"r²SCAN+rVV10": [-11.4, -5.7, -1.8], "rev-vdW-DF2": [-6.7, -1.8, 1.4], "optB88-vdW": [-7.1, -2.2, 1.1], "spread": [4.7, 3.9, 3.2]}}}, "fastest_reaction_by_r²SCAN+rVV10_at_250_C": {"equation": "Ru(EtCp)₂ → C₁₄H₁₇Ru* + H*, by C–H scission", "doubts": ["Its product was made from a whole precursor that had reached the metal, by moving one H atom, and no path to that form was searched.", "Some of these results are doubtful; see the notes after them."], "sort": "scission of one of its C–H bonds", "lengths_at_its_top_Å": {"C–H, parting": 1.43}, "barrier_eV": {"r²SCAN+rVV10": 0.94, "rev-vdW-DF2": 1.0, "optB88-vdW": 1.1, "spread": "0.16 eV (17%)"}, "top_eV": {"r²SCAN+rVV10": -1.59, "rev-vdW-DF2": -1.13, "optB88-vdW": -1.07, "spread": "0.52 eV (33%)"}, "reaction_energy_eV": {"r²SCAN+rVV10": -3.47, "rev-vdW-DF2": -3.02, "optB88-vdW": -3.03, "spread": "0.45 eV (13%)"}, "vibrations": "estimated", "log10_prefactor_per_second_at_250_C": 11.2, "notes_on_the_results": {"doubts": ["Its saddle wasn't followed down to the reactants and the products.", "The search moved inhibitors by up to 1.8 Å across the face, and the energies include that. No barrier to those moves was calculated, so the layer may block more than this shows."]}}, "log10_rate_of_the_fastest_reaction_per_site_per_second": {"r²SCAN+rVV10": [1.4, 3.2, 4.0], "rev-vdW-DF2": [0.7, 2.7, 3.8], "optB88-vdW": [-0.6, 1.7, 3.2], "spread": [2.0, 1.5, 0.8]}, "notes_on_the_results": {"doubts": ["The search moved inhibitors by up to 1.8 Å across the face, and the energies include that. No barrier to those moves was calculated, so the layer may block more than this shows."]}}, "SiOCH": "The cell holds one molecule, so this is the clean surface."}, "comparison": {"about": "These are calculated steps on ideal slabs, and no forecast of whether or where a film grows, even where the methods agree. A rule that we built on such steps called 22 of 50 published cases of selective deposition rightly (44%), where always saying “no selectivity” gets 25. What follows comes from the same states as the rates above. The precursor's uptake is how often an empty site gains it for at least a second. Where the bound molecule stays that long, every collision is assumed to count, less any that a calculated saddle before that state turns back. Otherwise it's the collisions times the chance of its likeliest reaction that leaves its central atom there. It has a range where a product can fall back or carry that atom off, or where the whole molecule, if it ignored its neighbours, would fill most sites but leaves within a second, as the further step that uses that state up takes a second or no time. Where r²SCAN+rVV10 has a by-product leave within that second, its calculated exit is the further step, and gives no range. By our own criterion the inhibitor stays where a lone molecule takes the layer's form within 100 s at 100 Pa, and then can't return to the gas within a second. A form that loses an H to a metal, or an acidic one to a bare metallic nitride's N or a metal's adsorbed O (whose hop to the metal is assumed), stays instead unless it's over 0.2 eV uphill in free energy, with that H adsorbed or gone as H₂ at 0.1 Pa, and always where we lack the H's energy. The layer is then taken to be complete, unless heat removes one of its molecules, or takes one over the top of a scission on a metal (other than a β hydrogen's), within a second, which may only thin it, and the precursor then has no rate. Nor has it where a form that wouldn't last crosses such a top, or loses one of two fragments other than H, sooner than it returns to the gas. Otherwise, where no form stays the surface is taken to be clean, though a few molecules may still break there, and where only another form does, whose layer wasn't calculated, the precursor has no rate. A layer is full by our own cut-off on what a further molecule gains, and a missing molecule's site is as it was before the inhibitor came. Further bonds, cross-links and reactions of a molecule's leftover ligands are left out, and only a few sorts of loss were searched. A form that has given off a by-product is assumed not to return, though on a hydroxylated oxide it might, by taking a neighbouring OH's proton.", "the_inhibitor's_fate": {"Ru(0001)": {"note": "These leave out its decomposition, which has no calculated rate.", "r²SCAN+rVV10": ["stays unless it decomposes", "stays unless it decomposes", "stays unless it decomposes"], "rev-vdW-DF2": ["stays unless it decomposes", "stays unless it decomposes", "stays unless it decomposes"], "optB88-vdW": ["stays unless it decomposes", "stays unless it decomposes", "stays unless it decomposes"]}, "SiOCH": {"r²SCAN+rVV10": ["reacts too slowly to stay", "reacts too slowly to stay", "reacts too slowly to stay"], "rev-vdW-DF2": ["reacts too slowly to stay", "reacts too slowly to stay", "reacts too slowly to stay"], "optB88-vdW": ["stays", "stays", "stays"], "HSE06-D3(BJ)": ["reacts too slowly to stay", "reacts too slowly to stay", "reacts too slowly to stay"], "ωB97M-V": ["reacts too slowly to stay", "reacts too slowly to stay", "stays"]}}, "log10_of_the_precursor's_uptake_on_Ru(0001)_over_that_on_SiOCH": {"without the inhibitor": {"r²SCAN+rVV10": ["18.8 to 22.8", 18.6, 15.6], "rev-vdW-DF2": ["19.1 to 22.0", 17.8, 15.0], "optB88-vdW": ["14.4 to 18.1", 14.7, 12.4], "spread": [4.7, 3.9, 3.2]}}, "at_250_C": {"the inhibitor": "By r²SCAN+rVV10, on Ru(0001) the inhibitor stays unless it decomposes, and on SiOCH it reacts too slowly to stay. On Ru(0001) one more molecule would still lower the free energy, by about 0.5 eV, so a real layer may be denser, and may block better. On Ru(0001) no rate is given for the layer's loss by heat or H₂. On SiOCH the inhibitor would react in about 10^2.5 s, so a longer dose or a slightly lower barrier would leave some of it. By optB88-vdW, on SiOCH it stays. The film's own surface is like Ru(0001), so in this model further doses of the inhibitor would fare on the film as they do there.", "without the inhibitor": "By r²SCAN+rVV10, on Ru(0001) the precursor binds by 3.2 eV and stays, and is assumed to be taken up at every collision, which is an upper limit, as any barrier on its way in is left out. On Ru(0001) its bound state already has a bond far longer than in the gas, and so is partly reacted. On SiOCH the precursor is taken up by reacting (O–H* + Ru(EtCp)₂ → O–Ru(EtCp)* + EtCpH), at under 10^-10 s⁻¹. On SiOCH part of that reaction's way has no calculated top, so the rate may be too high. Its calculated uptake is at least tenfold faster on Ru(0001) by all 3 methods."}}}